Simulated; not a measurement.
{"formula": "SrLaCuTeS2", "space_group": "Cmcm", "property": "dielectric response", "method": {"name": "r²SCAN perturbation theory for the field, and r²SCAN+rVV10 finite displacements for the vibrations, at 0 K", "program": "dft", "known_error": "In our tests against measurements, in r²SCAN, electronic permittivities over 5, in transition metals' compounds, were typically 16% too high (12 crystals), and static ones under 20 in those compounds were 13% off (10, mostly measured at room temperature)."}, "notes": ["In our tests on crystals that have gaps under 1.5 eV and no Pb or Bi, the electronic permittivity was up to 40% off.", "Our six compounds of Cu had electronic permittivities 15 to 38% too high.", "The indices and the reflectance, at normal incidence, hold well below the gap and above the vibrations, and the polarisability is by Clausius and Mossotti's relation. A single permittivity is a mean over directions, and the single index and the reflectance follow from the mean electronic permittivity. The principal indices are listed lowest first, and the birefringence is their spread.", "Tensors have x along a and y in the plane of a and b, and a Born tensor is that of the atom at its site's listed position, with a row for each direction of the field.", "The listed frequencies are harmonic, at Γ and transverse, with each degenerate set given once. Stability away from Γ wasn't calculated.", "The values leave out spin–orbit coupling.", "The remaining notes are on the crystal's structure and ground state.", "r²SCAN+rVV10 puts Cu's and Ag's filled d levels too high, so such a compound's gap is typically 0.6 to 1.1 eV too narrow, and can close."], "caution": "Some of these results are doubtful; see the notes after them.", "structure": {"cell": {"a": 4.138, "b": 13.833, "c": 11.564}, "sites": [["Sr", "4c", 0, 0.2147, 0.25], ["La", "4a", 0, 0, 0], ["Cu", "4c", 0, 0.5202, 0.25], ["Te", "4c", 0, 0.9012, 0.25], ["S", "8f", 0, 0.3767, 0.5912]], "relaxed_in": "r²SCAN+rVV10", "starting_structure": "a calculated one from the Open Quantum Materials Database"}, "values": {"static_permittivity": 12.8, "electronic_permittivity": 6.06, "ionic_permittivity": 6.76, "refractive_index": 2.46, "principal_refractive_indices": [2.295, 2.529, 2.551], "birefringence": 0.256, "reflectance_below_the_gap": 0.178, "electronic_polarisability_Å3_per_formula_unit": 24.8, "static_permittivity_tensor": [[14.0, 0, 0], [0, 10.1, 0], [0, 0, 14.3]], "electronic_permittivity_tensor": [[6.51, 0, 0], [0, 5.27, 0], [0, 0, 6.39]], "born_charges_e": [{"site": "Sr", "mean": 2.7, "tensor": [[2.86, 0, 0], [0, 3.37, 0], [0, 0, 1.87]]}, {"site": "La", "mean": 3.84, "tensor": [[4.44, 0, 0], [0, 1.99, 0.01], [0, 0.59, 5.11]]}, {"site": "Cu", "mean": 0.33, "tensor": [[0.44, 0, 0], [0, 0.44, 0], [0, 0, 0.1]]}, {"site": "Te", "mean": -2.1, "tensor": [[-1.83, 0, 0], [0, -1.85, 0], [0, 0, -2.61]]}, {"site": "S", "mean": -2.39, "tensor": [[-2.95, 0, 0], [0, -1.97, 0.39], [0, 0.66, -2.23]]}], "infrared_active_frequencies_cm-1": [35, 73, 91, 98, 106, 120, 125, 134, 135, 138, 154, 200, 207, 236, 243, 276], "permittivity_that_each_adds": [0.14, 0.39, 0.64, 0.35, 0.05, 0.2, 0.14, 0.21, 0.43, 0.85, 0.25, 1.85, 0.86, 0.01, 0.3, 0.08], "other_optical_frequencies_cm-1": [51, 61, 63, 73, 103, 104, 119, 121, 134, 147, 194, 211, 216, 241, 246, 247, 269], "highest_polar_longitudinal_frequency_cm-1": 290}, "ground_state": {"method": "r²SCAN+rVV10", "program": "dft", "energy_above_hull_meV_per_atom": 80, "magnetic_order": "none"}, "notes_on_the_results": {"notes": ["The least direct gap is only 1.23 eV in r²SCAN+rVV10, whose gaps are usually too narrow, so the electronic permittivity and the figures that grow with it may be too large. In our tests r²SCAN's ε∞ was 7% above measurement in GaAs, but 29% in Cu₂O, whose band edge has d states.", "Of the 6.76 that the ions add to the mean permittivity, 1.85 comes from the vibration at 200 cm⁻¹ (kinetic energy 82% S and 12% La), 0.86 from that at 207 cm⁻¹ (78% S and 16% La) and 0.85 from that at 138 cm⁻¹ (53% La and 44% Te). The lowest vibration that adds 0.1 or more is at 35 cm⁻¹ (46% La, 26% Sr and 18% Te), and adds 0.14. The polar vibrations' mean frequency, weighted by what each adds and taken over inverse squares, is 117 cm⁻¹.", "The lowest optical vibration's kinetic energy is 46% La, 26% Sr and 18% Te, and the highest one's 85% S and 12% La.", "The structure's symmetry forbids piezoelectricity."]}, "run_times": {"this_property": ["r²SCAN+rVV10 finite-difference Γ-point phonons with their ground state (12 atoms, 80 k-points): 1.8 min on 16 vCPUs (Intel Xeon).", "r²SCAN DFPT permittivity and Born charges with their ground state (12 atoms, 80 k-points, 240-point k-mesh for the density and further k-points of its own for the field's response): 3.4 min on 16 vCPUs (Intel Xeon).", "Together these used 83 vCPU-minutes."]}}